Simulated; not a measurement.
{"formula": "LaOBr", "space_group": "P4/nmm", "property": "a calculation that gave no result", "of": "relaxed structure and ground state", "method": {"name": "AM05", "program": "VASP 6.6.1", "in_general": "The crystal is relaxed with density functional theory in VASP, a plane-wave PAW code, using AM05, a GGA functional, with spin. DFT starts from a learned potential's guess (PET-MAD or PET-OMat) where that lies near the starting structure, and from the starting structure too where the guess goes far. A few collinear magnetic orders are tried wherever a moment survives, and the relaxation keeps the starting symmetry unless such an order lowers it. All this is at 0 K, for perfectly ordered crystals, without zero-point energy, spin–orbit coupling, a Hubbard U or long-range dispersion forces. VASP gives the energies, forces and stresses, and our own optimiser moves the atoms and the cell, with the stress corrected for the finite cutoff."}, "notes": ["Its times may leave out other runs that it had begun."], "structure": {"relaxed_in": null, "starting_structure": "a measured one from the Crystallography Open Database", "before_relaxation": {"space_group": "P4/nmm", "origin_choice": 2, "cell": {"a": 4.159, "c": 7.392}, "sites": [["La", "2c", 0.25, 0.25, 0.1622], ["O", "2a", 0.75, 0.25, 0], ["Br", "2c", 0.25, 0.25, 0.6349]]}}, "notes_on_the_results": {"notes": ["The electrons did not reach self-consistency."]}, "run_times": {"this_calculation": ["VASP, AM05 single point (6 atoms, 75 k-points, spin-polarised, light settings): 20 s on 16 vCPUs (Intel Xeon).", "The learned potential PET-OMat, finite-difference Hessian to precondition DFT's relaxation, 3 runs (6 atoms): 8 to 10 s each on 4 vCPUs (Intel Xeon), summing to 27 s.", "VASP, AM05 relaxation, 2 runs (6 atoms, 75 k-points): 64 s (4 steps) and 4.7 min (17 steps) on 16 vCPUs (Intel Xeon).", "VASP, AM05 relaxation, with its SCF unconverged, 2 runs (6 atoms, 32 k-points): 8.9 to 15 min each on 16 vCPUs.", "VASP, check of an input that wasn't run, unfinished: 2 s on 16 vCPUs (AMD EPYC).", "Together these used 8.0 vCPU-hours."]}}